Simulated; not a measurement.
{"formula": "CaPtAl3", "space_group": "Pnma", "property": "optical response and colour of a metal", "method": {"name": "r²SCAN", "program": "dft", "known_error": "In our tests on 21 metals, its reflectance near 633 nm missed the measured one by 4 percentage points in the median, but by 19 to 28 in copper, TiN and AuAl₂, and in an earlier test by 38 in VN."}, "notes": ["The spectrum is that of independent particles, without local fields or spin–orbit coupling. The free electrons' damping isn't calculated, but taken as 0.1 eV. The transitions between bands are smeared by 0.1 eV, and their lifetimes, which would smooth peaks and dips, are left out.", "A reflectance is a flat surface's at normal incidence, and the colour is that of its mirror reflection in daylight. They and ε are means over polarisations. The film is free-standing and has that mean ε, and the sunlight is AM1.5G. The sphere is far smaller than the wavelength, and a value for a range is a mean over photon energy. The dip is the lowest clear local minimum from 390 to 750 nm, and its place is only rough.", "The lowest plasmon is taken as the first energy at which ε₁ rises through zero with an ε₂ under 2, or under 5 if that zero is sharp. The strongest peak of energy loss can lie far higher. Over 8 eV ε₁ often grazes zero, so the plasmon can be many eV wide, and another zero could have counted. Its energy hasn't been tested against measurement."], "values": {"unscreened_plasma_energy_of_free_electrons_eV": 3.71, "least_unscreened_plasma_energy_over_polarisations_eV": 2.78, "polarisation_of_plasmon_and_onset": "along b", "lowest_plasmon_eV": 14.87, "interband_onset_eV": null, "reflectance_percent": {"450 nm": 48, "550 nm": 52, "633 nm": 54, "650 nm": 54}, "permittivity_at_633_nm": {"ε1": -2.5, "ε2": 18}, "dip_in_reflectance": {"wavelength_nm": 440, "reflectance_percent": 47}, "interband_ε2": {"0.5 eV": 45, "0.75 eV": 55, "1 eV": 41, "1.25 eV": 28, "1.5 eV": 22, "2 eV": 18, "3 eV": 14, "5 eV": 6.7}, "plasmonic_quality_−ε1/ε2_at_633_nm": 0.14, "colour_CIELAB": {"L*": 77, "a*": 0, "b*": 4, "C*": 4}, "sunlight_absorbed_by_an_opaque_piece_percent": 40, "daylight_through_a_10_nm_film_percent": 27, "width_of_hyperbolic_range_eV": 0.0, "absorption_of_a_small_sphere_in_water_um2_per_um3": {"400 to 700 nm": 17, "700 to 1350 nm": 5.6}, "mean_interband_ε2_from_800_to_2500_nm": 38}, "structure": {"cell": {"a": 8.337, "b": 4.174, "c": 11.108}, "sites": [["Ca", "4c", 0.1847, 0.25, 0.0076], ["Pt", "4c", 0.1158, 0.25, 0.3602], ["Al", "4c", 0.0553, 0.25, 0.5857], ["Al", "4c", 0.3482, 0.25, 0.7218], ["Al", "4c", 0.3918, 0.25, 0.2812]], "relaxed_in": "r²SCAN", "starting_structure": "a guess, made by putting other elements into a known structure and scaling its cell"}, "ground_state": {"method": "r²SCAN", "program": "dft", "energy_above_hull_meV_per_atom": 68, "magnetic_order": "none"}, "notes_on_the_results": {"notes": ["The free electrons' plasma energy is 3.71 eV (3.2 along a, 4.8 along b and 2.8 along c). The plasmon is given for light polarised along b, where the crystal conducts best. That polarisation's ε₁ first rises through zero at 2.30 eV, but with an ε₂ of 11 that is too damped to count as a plasmon. The lowest zero that is sharp, or has little loss, is the plasmon at 14.87 eV.", "For light polarised along b, the ε₂ of the transitions between bands is already over 1 at 0.3 eV, the lowest energy that is looked at, so no onset is given. A clear window, in which it stays under 1 just above the plasmon, is looked for only where the plasmon lies under 5 eV.", "At 633 nm, by axis, ε is −3.8 + 29i along a, −2.4 + 11i along b and −1.4 + 15i along c. Depending on the polarisation, it reflects 62% along a, 49% along b and 51% along c, a contrast of 13 points.", "The absorption of a small sphere of it in water has no strong, clear peak between 0.5 and 5 eV, but rises to 79 μm² per μm³ by 5 eV. The sphere's plasmon needs ε₁ near −3.5 and a small ε₂.", "From 2.13 eV to 3.15 eV, ε₁ is negative for one polarisation and positive for another, and that is the widest of several such stretches. But to count as hyperbolic it has to be larger in size than ε₂ in both, and no such range is 0.05 eV wide. Within that stretch it comes nearest at 2.81 eV, where ε is −5.1 + 14i along a, 3.5 + 12i along b and 0.27 + 12i along c."]}, "run_times": {"this_property": ["r²SCAN single point with independent-particle optics (20 atoms, 168 k-points, 84-point k-mesh for the optics, 228 bands, k·p interpolation between the k-points): 71 s on 16 vCPUs (Intel Xeon)."]}}